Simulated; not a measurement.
{"formula": "CoC8O4F4·4H2O", "space_group": "P-1", "property": "effective masses", "method": {"name": "r²SCAN+U+rVV10 without spin–orbit coupling or phonons, as the bare bands' conductivity masses, averaged over each edge's carriers at 300 K", "program": "The DFT code and BoltzTraP2 26.3.1"}, "notes": ["A carrier's mass is the harmonic mean over directions.", "The distance to the next band is the least at one k-point, among the states within 0.1 eV of the edge.", "A density-of-states mass is that of one band with both spins which would hold as many carriers.", "The moments are held in their order, which a real crystal may have lost at 300 K. Another order, even of nearly the same energy, can halve or double a heavy mass.", "Values are capped at 50 mₑ. A heavier mass is only rough, and the interpolation's noise can make it far too light.", "These masses can depend strongly on the U, and with the same U two codes differed by a quarter in one of our tests. Real carriers in such a crystal may hop as small polarons, which are left out.", "Coordinates of k are in the reciprocal axes of the conventional cell.", "The remaining notes are on the crystal's structure and ground state.", "In our tests on oxides, the gap in r²SCAN with a U missed measured ones by 0.5 eV on average, and was about as often too wide as too narrow.", "r²SCAN+U+rVV10 can choose the wrong magnetic order, or give one to a crystal that really has none."], "caution": "Some of these results are doubtful; see the notes after them.", "structure": {"cell": {"a": 5.054, "b": 6.43, "c": 9.004, "alpha": 73.03, "beta": 91.15, "gamma": 74.65}, "sites": [["Co", "1a", 0, 0, 0], ["H", "2i", 0.1611, 0.174, 0.2119], ["H", "2i", 0.188, 0.5882, 0.0853], ["H", "2i", 0.3152, 0.6545, 0.9283], ["H", "2i", 0.4255, -0.0003, 0.1793], ["C", "2i", 0.1845, 0.3652, 0.7625], ["C", "2i", 0.3428, 0.4364, 0.6259], ["C", "2i", 0.3824, 0.3262, 0.5127], ["C", "2i", 0.4614, 0.6128, 0.6085], ["O", "2i", 0.0221, 0.5192, 0.8025], ["O", "2i", 0.2273, 0.1549, 0.8262], ["O", "2i", 0.2244, 0.0395, 0.1792], ["O", "2i", 0.2936, 0.6901, 0.0254], ["F", "2i", 0.264, 0.163, 0.5161], ["F", "2i", 0.4339, 0.7263, 0.7134]], "relaxed_in": "r²SCAN+U+rVV10 (U = 2.3 eV on Co)", "starting_structure": "a measured one from the Crystallography Open Database"}, "values": {"electron_mass_mₑ": 7.0, "electron_masses_by_direction_mₑ": {"at 19° from [11−1]": 3.2, "at 16° from [101]": 11, "at 13° from the normal to the ac plane": 34}, "electron_density_of_states_mass_mₑ": 7.8, "effective_density_of_conduction_states_at_300_K_per_cm3": 5.5e+20, "conduction_bottom_at": "zone-boundary point k = (0.5, 0, 0)", "distance_to_the_next_conduction_band_of_its_spin_eV": 0.56, "distance_to_the_conduction_bottom_of_the_other_spin_eV": 0.0, "hole_mass_mₑ": 26, "hole_masses_by_direction_mₑ": {"at 13° from [11−1]": 12, "at 21° from [1−11]": 36, "at 21° from [011]": "over 50"}, "hole_density_of_states_mass_mₑ": 11, "effective_density_of_valence_states_at_300_K_per_cm3": 9.1e+20, "valence_top_at": "zone-boundary point k = (0.5, 0.5, 0)", "distance_to_the_next_valence_band_of_its_spin_eV": 0.05, "distance_to_the_valence_top_of_the_other_spin_eV": 0.14}, "ground_state": {"method": "r²SCAN+U+rVV10", "program": "dft", "energy_above_hull_meV_per_atom": 202, "magnetic_order": "ferromagnetic", "kind_of_order_is_decided_in_this_method": false}, "notes_on_the_results": {"notes": ["Holes, whose edge lies at the zone-boundary point k = (0.5, 0.5, 0): 12.5 mₑ at 13° from [11−1], 36.0 at 21° from [1−11] and 190 at 21° from [011], with a harmonic mean of 26.5. Their density-of-states mass, that of one band with both spins which would hold as many carriers as all their valleys do, is 10.9 mₑ. At the edge's own wavevector, the next band of its spin lies 0.21 eV lower. Among the states within 0.1 eV of the edge, that vertical distance falls to about 0.05 eV. The other spin's edge lies about 0.14 eV lower.", "The remaining notes are on the crystal's structure and ground state.", "Its volume ends 7% smaller than in the measured structure from which it began. The calculation leaves out thermal and zero-point expansion.", "The magnetic order is undecided, since the lowest states are too close to rank with confidence."], "on_the_method": {"known_error": "We have no test on magnets or on bands as narrow as its electrons' and holes', whose masses depend strongly on the functional and the U, and whose real carriers often hop as small polarons."}}, "run_times": {"this_property": ["r²SCAN+U+rVV10 single point with band energies, 6 runs (29 atoms, 160 k-points, spin-polarised): from 22 s (bands at 1 k-point) to 1.7 min (bands at 320 k-points) on 16 vCPUs (AMD EPYC), summing to 5.1 min.", "BoltzTraP2, band interpolation and Boltzmann transport (29 atoms, 8 bands, 369 irreducible k-points): 9 s on 4 vCPUs (AMD EPYC).", "Together these used 82 vCPU-minutes."]}}